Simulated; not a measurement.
{"formula": "Zr2CBi2", "space_group": "R-3m", "property": "optical response and colour of a metal", "method": {"name": "r²SCAN+rVV10", "program": "dft", "known_error": "In our tests on 21 metals, its reflectance near 633 nm missed the measured one by 4 percentage points in the median, but by 19 to 28 in copper, TiN and AuAl₂, and in an earlier test by 38 in VN."}, "notes": ["The spectrum is that of independent particles, without local fields or spin–orbit coupling. The free electrons' damping isn't calculated, but taken as 0.1 eV. The transitions between bands are smeared by 0.1 eV, and their lifetimes, which would smooth peaks and dips, are left out.", "A reflectance is a flat surface's at normal incidence, and the colour is that of its mirror reflection in daylight. They and ε are means over polarisations. The film is free-standing and has that mean ε, and the sunlight is AM1.5G. The sphere is far smaller than the wavelength, and a value for a range is a mean over photon energy.", "Local fields would change ε most for light polarised perpendicular to its layers.", "The lowest plasmon is taken as the first energy at which ε₁ rises through zero with an ε₂ under 2, or under 5 if that zero is sharp. The strongest peak of energy loss can lie far higher. Over 8 eV ε₁ often grazes zero, so the plasmon can be many eV wide, and another zero could have counted. Its energy hasn't been tested against measurement."], "caution": "The crystal's structure or ground state is in some doubt; see the notes after the results.", "values": {"unscreened_plasma_energy_of_free_electrons_eV": 5.39, "least_unscreened_plasma_energy_over_polarisations_eV": 1.52, "polarisation_of_plasmon_and_onset": "across c", "lowest_plasmon_eV": 16.31, "interband_onset_eV": null, "reflectance_percent": {"450 nm": 52, "550 nm": 56, "633 nm": 56, "650 nm": 58}, "permittivity_at_633_nm": {"ε1": -2.4, "ε2": 21}, "interband_ε2": {"0.5 eV": 22, "0.75 eV": 19, "1 eV": 21, "1.25 eV": 16, "1.5 eV": 24, "2 eV": 20, "3 eV": 11, "5 eV": 7.9}, "plasmonic_quality_−ε1/ε2_at_633_nm": 0.11, "colour_CIELAB": {"L*": 80, "a*": -1, "b*": 4, "C*": 4}, "sunlight_absorbed_by_an_opaque_piece_percent": 42, "daylight_through_a_10_nm_film_percent": 23, "width_of_hyperbolic_range_eV": 0.46, "absorption_of_a_small_sphere_in_water_um2_per_um3": {"400 to 700 nm": 15, "700 to 1350 nm": 4.7}, "mean_interband_ε2_from_800_to_2500_nm": 19}, "structure": {"cell": {"a": 3.404, "c": 33.847}, "sites": [["Zr", "6c", 0, 0, 0.3699], ["C", "3a", 0, 0, 0], ["Bi", "6c", 0, 0, 0.2226]], "relaxed_in": "r²SCAN+rVV10", "starting_structure": "a calculated one from the Alexandria database"}, "ground_state": {"method": "r²SCAN+rVV10", "program": "dft", "energy_above_hull_meV_per_atom": 9, "magnetic_order": "none"}, "notes_on_the_results": {"notes": ["The free electrons' plasma energy is 5.39 eV (6.5 across c and 1.5 along c). The plasmon is given for light polarised across c, where the crystal conducts best. That polarisation's ε₁ first rises through zero at 1.35 eV, but with an ε₂ of 19 that is too damped to count as a plasmon. The lowest zero that is sharp, or has little loss, is the plasmon at 16.31 eV.", "Up to 8 eV, the mean ε₂ of the transitions between bands has a local peak of 30 at 1.6 eV. For light polarised across c, the ε₂ of the transitions between bands is already over 1 at 0.3 eV, the lowest energy that is looked at, so no onset is given. A clear window, in which it stays under 1 just above the plasmon, is looked for only where the plasmon lies under 5 eV.", "At 633 nm, by axis, ε is −6.2 + 23i across c and 5.3 + 17i along c. Depending on the polarisation, it reflects 61% across c and 46% along c, a contrast of 15 points.", "The absorption of a small sphere of it in water has no strong, clear peak between 0.5 and 5 eV, but rises to 66 μm² per μm³ by 5 eV. The sphere's plasmon needs ε₁ near −3.5 and a small ε₂.", "From 0.33 eV to 0.79 eV the crystal is hyperbolic: ε₁ is negative for one polarisation and positive for another, and in both larger in size than ε₂. The loss matters least at 0.43 eV, where ε is −184 + 77i across c and 21 + 8.5i along c. Its lower end is set by the positive ε₁, and just beyond it ε is 9.1 + 9.7i along c. Its upper end is set by the positive ε₁, and just beyond it ε is 21 + 21i along c.", "The remaining notes are on the crystal's structure and ground state.", "The crystal's relaxation moved far from the starting structure.", "The crystal's relaxation began in space group C2/m with 5 atoms in the primitive cell, and ended within 0.03 Å of the higher symmetry of space group R-3m."]}, "run_times": {"this_property": ["r²SCAN+rVV10 single point with independent-particle optics (5 atoms, 588 k-points, 43 empty bands): 54 min on 4 vCPUs (Intel Xeon Platinum 8375C)."]}}